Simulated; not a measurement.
{"formula": "Y6Zn2In", "space_group": "Immm", "property": "magnetic ground state among collinear orders", "method": {"name": "r²SCAN", "program": "dft", "known_error": "On metals with no moment on V to Ni or in an f shell in our tests, it told rightly whether a magnet has a net moment or is an antiferromagnet in 4 of 7, gave moments to 7 of 18 that have no magnetic order, and made weak magnets' moments several times too large. Its competing phases and elements may have used any of our builds. Put on one zero, their energies agreed within 0.13 meV per atom in nine of ten, but about one magnetic run in fifty ended in another state."}, "structure": {"cell": {"a": 9.812, "b": 9.726, "c": 10.427}, "sites": [["Y", "8l", 0, 0.204, 0.1822], ["Y", "8m", 0.2978, 0, 0.236], ["Y", "8n", 0.3149, 0.2791, 0], ["Zn", "4e", 0.1405, 0, 0], ["Zn", "4i", 0, 0, 0.3801], ["In", "2b", 0, 0.5, 0.5], ["In", "2d", 0.5, 0, 0.5]], "relaxed_in": "r²SCAN", "starting_structure": "a calculated one from the Alexandria database"}, "values": {"magnetic_order": "none", "kind_of_order_is_decided_in_this_method": true, "net_moment_μB_per_formula_unit": 0.0}, "ground_state": {"method": "r²SCAN", "program": "dft", "energy_above_hull_meV_per_atom": 19}, "notes_on_the_results": {"notes": ["No lower state came from starting with parallel or opposed spins."]}}